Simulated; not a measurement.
{"molecule": "B(OMe)3", "what": "How trimethoxyborane ionises, takes up an electron and breaks into ions, in the gas", "formula": "C3H9BO3", "ligands": {"OMe": "methoxo"}, "about": "Each species is calculated as one molecule in vacuum, in its lowest form found. Molecules are chosen to fill series, and some have never been made.", "series": ["The ions of M(OMe)3, in the gas", "The ions of B(OMe)2X, in the gas", "The ions of BX3, in the gas", "The ions of BH₃₋ₙ(OMe)ₙ, in the gas", "The ions of BMe₃₋ₙ(OMe)ₙ, in the gas", "The ions of BCl₃₋ₙ(OMe)ₙ, in the gas", "The ions of B(OMe)ₙ, in the gas", "Ions by the loss of OMe from M(OMe)3, in the gas", "Ions by the loss of OMe from B(OMe)2X, in the gas", "Ions by the loss of X from B(OMe)2X, in the gas", "Ions by the loss of X from BX3, in the gas", "Ions by the loss of OMe from BH₃₋ₙ(OMe)ₙ, in the gas", "Ions by the loss of OMe from BMe₃₋ₙ(OMe)ₙ, in the gas", "Ions by the loss of OMe from B(OMe)ₙ, in the gas"], "method": {"program": "PySCF 2.15.1, with density fitting. Our own code converges most of its orbitals, by direct minimisation, moves the atoms, and does some of its sums in a faster order.", "structures": "Relaxed in ωB97X-D3(BJ) and def2-TZVP (def2-SVP on C and H past 12 atoms), with core potentials beyond Kr, and with diffuse s and p functions for an anion. Differences of its forces gave the harmonic vibrations. Hirshfeld's charges and spins rest on spherical, spin-restricted Hartree–Fock atoms in their ground configurations, with fractional fillings.", "search": "A neutral's shapes, conformers and spins were searched with the learned potential OrbMol-v2, and then with DFT. Each ion was relaxed in its likely spins, first in def2-SVP, from the neutral's structure, from forms that the potential proposed and, with up to 8 atoms, from stretched and bent ones. It's the lowest form that any start reached, even if its bonds changed. Other isomers weren't searched for, and may lie lower.", "energies": "Differences of single points on those structures, with all electrons and scalar relativity (X2C), in x2c-TZVPPall with diffuse s, p and d functions (on H, x2c-TZVPall with a diffuse s). Each electronic state is the lowest found in ωB97X-D3(BJ), and the other methods start from it. Open shells are unrestricted, and so is a singlet where that was found to lower it. The main method is ωB97M-V, whose VV10 term is added after convergence, and B2GP-PLYP is a double hybrid. Each species has the spin that is lowest in ωB97M-V, unless all three other functionals put another lower. PBE0, and r²SCAN more so, tend to spread a hole or an extra electron too widely, which makes such ions too stable. An anion counts only if it holds its electron, in ωB97M-V and at its own structure, since the energy of one that doesn't depends on the basis.", "CCSD(T)": "On BHandHLYP's determinant of the same state, in x2c-QZVPPall with diffuse s to f functions (on H, x2c-TZVPPall with diffuse s and p). The empty orbitals are cut to the natural ones with fillings over about 10⁻⁴, and MP2 adds the rest. The valence is correlated, with the outer core of groups 1 to 12 and the filled d shell of groups 13 and 14. It isn't extrapolated to a complete basis.", "shared_terms": "Every method's value includes the same spin–orbit shift, from two-component X2C with Boettger's screening, in a split-valence basis, with 30% exact and 70% non-collinear Slater exchange, whose spin part is scaled where a transition metal's spin would otherwise change. In tests that scaling itself lowered a state by up to 0.14 eV (2% of an ionisation energy), and which states had it isn't recorded. The shift can also miss much of a degenerate level's lowering, which matters most in small radicals of heavy metals. Adiabatic values and thresholds are for 0 K, with the same unscaled zero-point energies. Vertical ones have none. An affinity is positive where the anion lies below the neutral.", "neutrals_whose_search_was_refined_in_PBE0-D3(BJ)_in_dft": ["B(OMe)3", "B(OMe)2", "OCH3"]}, "checks_against_measurements": ["On 58 measured vertical ionisation energies of main-group molecules (all closed-shell, and mostly halides, hydrides and organics), ωB97M-V is off by a mean of 0.14 eV (1.3%), which passes the limit of 3% that was set beforehand, as do its trends. It had no case like this one, so this counts as unchecked.", "On 34 measured adiabatic ionisation energies of main-group molecules (mostly small hydrides, halides and alkyls, and none of Ga, In, Sn or Zn), ωB97M-V is off by a mean of 0.16 eV (1.6%), which passes the limit of 3% that was set beforehand, as do its trends. It had no case like this one, so this counts as unchecked.", "On 16 measured thresholds of dissociative ionisation (of halomethanes, three hydrides and three carbonyls), ωB97M-V is off by a mean of 0.25 eV (2.1%), which passes the limit of 3% that was set beforehand, as do its trends. It had no case like this one, so this counts as unchecked.", "Vertical affinities and the other thresholds have no check of their own."], "check_of_the_search": "120 of these molecules, of up to 25 atoms, were drawn at random and calculated again from other starts, with twice the search. Of 63 main-group ones, 59 kept their ionisation energies and adiabatic affinity within 0.05 eV (about 0.5% of an ionisation energy), and in 1 a value changed by over 0.2 eV or only one search found the ion. Of 57 with a transition metal, 54 kept their ionisation energies and adiabatic affinity within 0.05 eV (about 0.5% of an ionisation energy), and in none a value changed by over 0.2 eV or only one search found the ion.", "check_in_a_second_code": "Psi4 1.11 repeated ωB97M-V's single points for 56 small molecules drawn at random, from its own first guess and with no search for the electronic state. Of 99 adiabatic ionisation energies and affinities, 88 agree within 0.02 eV (about 0.2% of an ionisation energy, or 1% of an affinity), and 9 differ by over 0.1 eV. In 8 of those Psi4's total energies are the higher, as they would be if it stopped in a higher state. The median difference is 0.3 meV. ", "ionisation": {"vertical_ionisation_energy": {"eV": {"ωB97M-V": 10.5, "PBE0-D3(BJ)": 10.13, "r²SCAN-D4": 9.78, "B2GP-PLYP-D3(BJ)": 10.54, "CCSD(T)": 10.74}, "agreement": "They agree on its sign, and span 0.96 eV (9% of ωB97M-V's).", "of_which_eV": {"spin–orbit": 0.0}}, "adiabatic_ionisation_energy": {"eV": {"ωB97M-V": 10.01, "PBE0-D3(BJ)": 9.8, "r²SCAN-D4": 9.6, "B2GP-PLYP-D3(BJ)": 10.1, "CCSD(T)": 10.22}, "agreement": "They agree on its sign, and span 0.62 eV (6% of ωB97M-V's).", "of_which_eV": {"zero-point": -0.12, "spin–orbit": 0.0}}, "the_ion's_relaxation_from_the_neutral's_structure_in_ωB97M-V_eV": -0.37, "the_orbital_that_is_emptied_in_ωB97M-V": {"percent_on": {"O 2p": 77, "H 1s": 15, "C 2p": 7}, "rms_radius_Å": 1.8, "without_that_electron_it_is_a": "doublet"}}, "attachment": {"notes": ["At the neutral's structure, B(OMe)3⁻ isn't bound in these calculations, so no vertical affinity is given.", "No form of B(OMe)3⁻ was found that holds its electron and lies less than 1 eV above B(OMe)3, in ωB97X-D3(BJ) and without zero-point energy."]}, "breaking": {"a_threshold_is": "The least energy that an electron has to bring, for two parts at rest in their lowest forms. An ion can appear later than that, since no barrier or rate of breaking is calculated, and attachment happens only at the molecule's resonances, which aren't calculated either. A negative threshold means that the step gives out energy. To break a bond into neutrals or an ion pair, an electron usually has to excite the molecule first, which can take several eV more than the energy given. Only the breaks that are listed were calculated, and another, such as one within a ligand or the loss of H2 or HX, may need less.", "breaks": [{"parts": [{"species": "B(OMe)2", "name": "dimethoxoboron", "spins": {"B(OMe)2": "doublet", "B(OMe)2⁺": "singlet", "B(OMe)2⁻": "singlet"}, "in_ωB97M-V_eV": {"adiabatic ionisation energy": 5.88, "adiabatic electron affinity": 0.54}}, {"species": "OCH3", "name": "methoxy radical", "spins": {"OCH3": "doublet", "OCH3⁺": "singlet", "OCH3⁻": "singlet"}, "in_ωB97M-V_eV": {"adiabatic ionisation energy, to OCH3⁺ (rearranged)": 7.17, "adiabatic electron affinity": 1.46}, "notes": ["OCH3⁺ has 1 stretched or broken C–H bond (1.89 Å) and 1 new O–H contact at a bonding distance (0.98 Å).", "In the search's def2-SVP, the lowest form with the neutral's bonds is a triplet 3.5 eV higher, which may not be a minimum."]}], "thresholds": [{"bond dissociation energy at 0 K": "B(OMe)3 → B(OMe)2 + OCH3", "eV": {"ωB97M-V": 5.79, "PBE0-D3(BJ)": 5.49, "r²SCAN-D4": 5.4, "B2GP-PLYP-D3(BJ)": 5.72, "CCSD(T)": 5.83}, "agreement": "They agree on its sign, and span 0.43 eV (7% of ωB97M-V's).", "of_which_eV": {"zero-point": -0.25, "spin–orbit": 0.0}}, {"dissociative ionisation": "e⁻ + B(OMe)3 → B(OMe)2⁺ + OCH3 + 2 e⁻", "eV": {"ωB97M-V": 11.66, "PBE0-D3(BJ)": 11.6, "r²SCAN-D4": 11.59, "B2GP-PLYP-D3(BJ)": 11.65, "CCSD(T)": 11.86}, "agreement": "They agree on its sign, and span 0.27 eV (2% of ωB97M-V's).", "of_which_eV": {"zero-point": -0.23, "spin–orbit": 0.0}, "dissociation_energy_of_B(OMe)3⁺_into_these_in_ωB97M-V_eV": 1.65}, {"dissociative ionisation": "e⁻ + B(OMe)3 → B(OMe)2 + OCH3⁺ (rearranged) + 2 e⁻", "eV": {"ωB97M-V": 12.96, "PBE0-D3(BJ)": 12.85, "r²SCAN-D4": 12.84, "B2GP-PLYP-D3(BJ)": 12.89, "CCSD(T)": 12.97}, "agreement": "They agree on its sign, and span 0.13 eV (1% of ωB97M-V's).", "of_which_eV": {"zero-point": -0.13, "spin–orbit": 0.0}, "dissociation_energy_of_B(OMe)3⁺_into_these_in_ωB97M-V_eV": 2.95}, {"dissociative attachment": "e⁻ + B(OMe)3 → B(OMe)2⁻ + OCH3", "eV": {"ωB97M-V": 5.25, "PBE0-D3(BJ)": 5.17, "r²SCAN-D4": 5.13, "B2GP-PLYP-D3(BJ)": 5.38, "CCSD(T)": 5.31}, "agreement": "They agree on its sign, and span 0.25 eV (5% of ωB97M-V's).", "of_which_eV": {"zero-point": -0.3, "spin–orbit": 0.0}}, {"dissociative attachment": "e⁻ + B(OMe)3 → B(OMe)2 + OCH3⁻", "eV": {"ωB97M-V": 4.33, "PBE0-D3(BJ)": 4.11, "r²SCAN-D4": 4.01, "B2GP-PLYP-D3(BJ)": 4.22, "CCSD(T)": 4.29}, "agreement": "They agree on its sign, and span 0.32 eV (7% of ωB97M-V's).", "of_which_eV": {"zero-point": -0.28, "spin–orbit": 0.0}}, {"ion pair": "e⁻ + B(OMe)3 → B(OMe)2⁺ + OCH3⁻ + e⁻", "eV": {"ωB97M-V": 10.2, "PBE0-D3(BJ)": 10.23, "r²SCAN-D4": 10.2, "B2GP-PLYP-D3(BJ)": 10.15, "CCSD(T)": 10.32}, "agreement": "They agree on its sign, and span 0.17 eV (2% of ωB97M-V's).", "of_which_eV": {"zero-point": -0.26, "spin–orbit": 0.0}}]}], "notes": ["In ωB97M-V the lowest dissociative ionisation here is e⁻ + B(OMe)3 → B(OMe)2⁺ + OCH3 + 2 e⁻, at 11.66 eV. It's the lowest in the other methods too.", "In ωB97M-V the lowest dissociative attachment here is e⁻ + B(OMe)3 → B(OMe)2 + OCH3⁻, at 4.33 eV. It's the lowest in the other methods too."]}, "structures": [{"species": "B(OMe)3", "spin": "singlet", "in_ωB97X-D3(BJ)": {"parts": [{"part": "B", "count": 1, "Hirshfeld_charge_e": 0.3}, {"part": "OMe", "count": 3, "distances_Å": {"B–O": 1.368}, "Hirshfeld_charge_e": -0.1}], "angles_degrees": {"O–B–O": [120]}, "zero_point_energy_eV": 3.65, "atoms_Å": "B 0.000 0.000 0.000; C 2.315 0.674 0.017; O 1.034 0.666 -0.598; H 2.990 1.262 -0.622; H 2.712 -0.349 0.120; H 2.272 1.132 1.018; C -1.437 0.676 -1.813; O -1.237 -0.010 -0.585; H -2.488 0.541 -2.105; H -0.786 0.273 -2.605; H -1.226 1.752 -1.706; C -0.875 -1.351 1.795; O 0.203 -0.658 1.182; H -0.497 -1.803 2.723; H -1.702 -0.665 2.036; H -1.263 -2.144 1.137"}}, {"species": "B(OMe)3⁺", "spin": "doublet", "⟨S²⟩_in_ωB97M-V": 0.75, "starts_relaxed": {"by the learned potential": 28, "by DFT": 3}, "in_ωB97X-D3(BJ)": {"parts": [{"part": "B", "count": 1, "Hirshfeld_charge_e": 0.37, "Hirshfeld_spin": 0.01}, {"part": "OMe", "count": 1, "distances_Å": {"B–O": 1.328}, "Hirshfeld_charge_e": 0.06, "Hirshfeld_spin": 0.05}, {"part": "OMe", "count": 1, "distances_Å": {"B–O": 1.507}, "Hirshfeld_charge_e": 0.51, "Hirshfeld_spin": 0.9}, {"part": "OMe", "count": 1, "distances_Å": {"B–O": 1.318}, "Hirshfeld_charge_e": 0.06, "Hirshfeld_spin": 0.04}], "angles_degrees": {"O–B–O": [113, 117, 130]}, "zero_point_energy_eV": 3.531, "atoms_Å": "B 0.000 0.000 0.000; C 2.320 0.664 -0.106; O 0.983 0.605 -0.657; H 2.950 1.164 -0.850; H 2.684 -0.355 0.086; H 2.304 1.239 0.831; C -1.455 0.663 -1.957; O -1.309 0.042 -0.746; H -1.924 -0.089 -2.642; H -0.538 1.124 -2.344; H -2.315 1.373 -1.841; C -1.072 -1.270 1.864; O 0.003 -0.612 1.168; H -0.769 -2.312 2.033; H -1.202 -0.763 2.830; H -2.006 -1.235 1.288"}}], "run_times": ["ωB97X-D3(BJ) relaxations of a neutral species, with its vibrations, and its single points in four functionals and with spin–orbit coupling, and its ions at that structure, its Hartree–Fock orbitals and its dipole in small fields, in PySCF (16 atoms): 525 s on 8 vCPUs (AMD EPYC).", "CCSD(T) in a quadruple-zeta basis, in PySCF, 3 runs (16 atoms): 466 to 2,870 s each on 16 vCPUs (AMD EPYC).", "search over the ions' shapes, conformers and spins, with the learned potential OrbMol-v2, 3 runs (5 to 16 atoms): 34 to 95 s each on 4 vCPUs (AMD EPYC).", "ωB97X-D3(BJ) relaxations of a cation, with its vibrations, and its single points in four functionals and with spin–orbit coupling, in PySCF (16 atoms): 697 s on 8 vCPUs (AMD EPYC).", "ωB97X-D3(BJ) relaxations of an anion, in PySCF (16 atoms): 138 s on 8 vCPUs (AMD EPYC).", "ωB97X-D3(BJ) relaxations of a neutral species, with its vibrations, and its single points in four functionals and with spin–orbit coupling, and its ions at that structure, its Hartree–Fock orbitals and its dipole in small fields, in PySCF, 2 runs (5 to 11 atoms): 64 to 480 s each on 4 vCPUs (AMD EPYC).", "CCSD(T) in a quadruple-zeta basis, in PySCF, 6 runs (11 atoms): 66 to 580 s each on 8 vCPUs (AMD EPYC).", "ωB97X-D3(BJ) relaxations of a cation, with its vibrations, and its single points in four functionals and with spin–orbit coupling, in PySCF, 2 runs (5 to 11 atoms): 71 to 566 s each on 4 vCPUs (AMD EPYC).", "ωB97X-D3(BJ) relaxations of an anion, with its vibrations, and its single points in four functionals and with spin–orbit coupling, in PySCF, 2 runs (5 to 11 atoms): 70 to 550 s each on 4 vCPUs (AMD EPYC).", "CCSD(T) in a quadruple-zeta basis, in PySCF, 3 runs (5 atoms): 11 to 30 s each on 4 vCPUs (AMD EPYC)."]}